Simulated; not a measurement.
{"formula": "Sm2SiO4Se", "space_group": "Pbcm", "property": "band gap under pressure", "method": {"name": "r²SCAN, from cells of slightly less and more volume with the shape and atoms relaxed, at 0 K", "program": "our DFT code", "known_error": "In our tests of r²SCAN on nine mostly stiff crystals without moments, the gap's dE/d ln V was on average 1.0 eV from the measured one and its dE/dP 7 meV per GPa, though a soft crystal's error per GPa can be many times that; none of those tests used our PAW files with 4f in the core."}, "notes": ["The remaining notes are on the crystal's structure and ground state.", "Sm is calculated as trivalent, with its 4f electrons held in the core, so their moment and levels are left out. Its PAW file is pslibrary's, regenerated with an added f projector that was set by agreement with VASP.", "Sm's empty 4f level may really lie below the conduction band, and narrow the gap.", "The gap in r²SCAN is usually too narrow, unless a real 4f level lies inside it."], "caution": "Some of these results are doubtful; see the notes after them.", "values": {"gap_slope_with_pressure_meV_per_GPa": null, "gap_slope_with_log_volume_eV": null, "least_direct_gap_slope_with_log_volume_eV": null, "hydrostatic_bulk_modulus_GPa": 115}, "structure": {"cell": {"a": 6.123, "b": 7.093, "c": 10.937}, "sites": [["Sm", "4c", 0.1079, 0.25, 0], ["Sm", "4d", 0.3705, 0.5332, 0.25], ["Si", "4c", 0.612, 0.25, 0], ["O", "8e", 0.2285, 0.573, 0.0323], ["O", "8e", 0.449, 0.2362, 0.6185], ["Se", "4d", 0.0773, 0.8842, 0.25]], "relaxed_in": "r²SCAN", "starting_structure": "a calculated one from the Materials Project"}, "ground_state": {"method": "r²SCAN", "program": "our DFT code", "energy_above_hull_meV_per_atom": 0, "band_gap_eV": 3.13, "magnetic_order_without_4f_moments": "none"}, "notes_on_the_results": {"notes": ["With 2% less and more volume (steps of 0.02 in ln V), and the shape and atoms relaxed, the pressure changes by +2.43 and −2.17 GPa, which is a bulk modulus of 115 GPa. Each 1% of volume changes a by 0.33%, b by 0.31% and c by 0.36%.", "The r²SCAN gap changes by +94 meV when squeezed and by −129 meV when stretched. Those make no single slope. The squeezed side alone gives a dE/d ln V of −4.69 eV and the stretched side −6.44, and neither counts as a result.", "The least direct gap changes by +71 meV when squeezed and by −118 meV when stretched. Those make no single slope. The squeezed side alone gives a dE/d ln V of −3.53 eV and the stretched side −5.89, and neither counts as a result."]}, "run_times": {"this_property": ["Our DFT code, r²SCAN relaxation in a fixed cell, 6 runs (32 atoms, 90 k-points): from 37 s (5 steps) to 58 s (4 steps) on 16 vCPUs, summing to 4.5 min.", "Our DFT code, r²SCAN single point with band energies, 3 runs (32 atoms, 24 k-points): from 7 s (bands at 33 k-points) to 19 s (bands at 34 k-points) on 16 vCPUs, summing to 45 s.", "Together these used 85 vCPU-minutes."]}}